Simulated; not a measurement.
{"formula": "FeIn3", "space_group": "P4_2/mnm", "property": "relaxed structure and formation energy", "method": {"name": "r²SCAN", "program": "dft", "known_error": "On magnetic metals in our tests, it missed measured formation enthalpies by 0.08 eV per atom and volumes by 2% on average. Its competing phases and elements may have used any of our builds. Put on one zero, their energies agreed within 0.13 meV per atom in nine of ten, but about one magnetic run in fifty ended in another state."}, "notes": ["A learned potential took the relaxation's first steps, and DFT finished it. No distortion of lower symmetry was looked for, except any that an order of spins or orbitals brings, so the crystal may be unstable against one.", "The hull is built from a list of measured and predicted phases of these elements, in the same method. Most of those were relaxed by a learned potential and then loosely by DFT, which in a few left the potential's cell as it was.", "In our tests the cohesive energies of 22 transition metals missed by 0.4 eV per atom on average, and a compound carries its elements' errors in proportion.", "The states at the Fermi level are averaged over about 0.1 eV.", "A label such as In1 counts that element's sites, in the structure's order.", "Our list of phases has no other structure of this formula, so none was compared.", "r²SCAN puts the magnetic metals Cr, Fe and Co too low in energy beside many of their compounds, so one that has been made can seem unstable, most of all where that element is among its competing phases. In our tests, the formation energies of CoSb, Co₂P, Zr₂Co, HfCo₂, FeGe, FeSi and Cr₃Si lay about 0.1 to 0.2 eV per atom above measured ones, but those of Pt's alloys with Cr or Fe (CrPt₃, FePt, FePt₃ and Fe₃Pt) lay about as far below.", "r²SCAN can give a metal moments that are too large, or that the real one lacks, and can choose the wrong order."], "values": {"formation_energy_eV_per_atom": 0.055, "energy_above_hull_meV_per_atom": 69, "cohesive_energy_eV_per_atom": 2.91, "band_gap_eV": 0.0, "states_at_fermi_level_per_eV_per_atom": 0.24, "unenhanced_sommerfeld_coefficient_mJ_per_K2_per_mol_of_atoms": 0.57, "density_g_per_cm3": 7.62, "volume_Å3_per_atom": 21.81, "magnetic_order": "ferromagnetic", "kind_of_order_is_decided_in_this_method": true, "net_moment_μB_per_formula_unit": 2.0, "dimensions_of_bonding": 3, "is_polar": false, "nearest_neighbours_Å": {"Fe–Fe": 2.48, "Fe–In": 2.65}, "neighbours": {"Fe": "1 Fe at 2.48 Å and 8 In (2 at 2.65, 2 at 2.75 and 4 at 2.76 Å)", "In1": "2 Fe at 2.65 Å (180° apart) and 8 In (4 at 3.15 and 4 at 3.18 Å)", "In2": "3 Fe (1 at 2.75 and 2 at 2.76 Å) and 9 In (5 at 3.15 to 3.18 and 4 at 3.56 Å)"}, "lowest_mixture_of_other_formulas": [{"formula": "In", "space_group": "Cmce", "share_of_atoms": 0.75, "formation_energy_eV_per_atom": -0.019, "lies_below_the_elements_reference": true, "structure_is_by_analogy": true}, {"formula": "Fe", "share_of_atoms": 0.25}], "energy_above_that_mixture_meV_per_atom": 69}, "structure": {"cell": {"a": 6.753, "c": 7.652}, "sites": [["Fe", "4f", 0.1298, 0.1298, 0], ["In", "4c", 0, 0.5, 0], ["In", "8j", 0.3339, 0.3339, 0.2529]], "relaxed_in": "r²SCAN", "before_relaxation": {"source": "a calculated one from the Open Quantum Materials Database", "space_group": "P4_2/mnm", "cell": {"a": 6.895, "c": 7.21}, "sites": [["Fe", "4f", 0.1533, 0.1533, 0], ["In", "4c", 0, 0.5, 0], ["In", "8j", 0.3441, 0.3441, 0.2612]]}}, "notes_on_the_results": {"notes": ["The formation energy is relative to ferromagnetic bcc Fe and tetragonal In.", "The relaxed crystal is itself among the listed phases, one built by analogy with a form of RuIn₃.", "Its electrons could fill whole bands, but these overlap the next by at least 1.28 eV."]}, "run_times": {"relaxation_and_ground_state": ["The learned potential PET-OMat, first guess at the structure, which DFT may not use (16 atoms): 16 s on 4 vCPUs (Intel Xeon).", "r²SCAN single point, 6 runs (16 atoms): from 11 s (96 k-points, light settings) to 29 s (128 k-points, spin-polarised, light settings) on 4 vCPUs (Intel Xeon), summing to 2.2 min.", "r²SCAN single point, 15 runs (spin-polarised): from 6 s (16 atoms, 5×5×5 k-mesh, light settings) to 48 s (32 atoms, 128 k-points) on 16 vCPUs, summing to 4.5 min.", "r²SCAN relaxation, 3 runs (spin-polarised): from 17 s (16 atoms, 108 k-points, 7 steps) to 86 s (32 atoms, 64 k-points, 5 steps) on 16 vCPUs, summing to 2.0 min.", "r²SCAN single point with band energies, 3 runs (16 atoms, 256 k-points, spin-polarised): from 12 s (bands at 7 k-points) to 81 s (bands at 88 k-points) on 16 vCPUs, summing to 1.8 min.", "Together these used 2.4 vCPU-hours."]}}